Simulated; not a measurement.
{"formula": "LuPS4", "space_group": "P2_1/c", "property": "relaxed structure and formation energy", "method": {"name": "r²SCAN+rVV10", "program": "dft", "known_error": "On layered crystals in our tests, it missed measured formation enthalpies by 0.08 eV per atom and volumes by 1.9% on average. Its competing phases and elements may have used one too. Put on one zero, their energies agreed within 0.13 meV per atom in nine of ten, but about one magnetic run in fifty ended in another state."}, "notes": ["A learned potential took the relaxation's first steps, and DFT finished it. No distortion of lower symmetry was looked for, except any that an order of spins or orbitals brings, so the crystal may be unstable against one.", "The hull is built from a list of measured and predicted phases of these elements, in the same method. Most of those were relaxed by a learned potential and then loosely by DFT, which in a few left the potential's cell as it was.", "A label such as S1 counts that element's sites, in the structure's order.", "The gap in r²SCAN+rVV10 is typically 20 to 30% too narrow, by our tests."], "structure": {"cell": {"a": 8.128, "b": 6.43, "c": 12.464, "beta": 122.48}, "sites": [["Lu", "4e", 0.0608, 0.1761, 0.1662], ["P", "4e", 0.2009, 0.2272, 0.4661], ["S", "4e", 0.0871, 0.7332, 0.5894], ["S", "4e", 0.2346, 0.5439, 0.8917], ["S", "4e", 0.2547, 0.0522, 0.8696], ["S", "4e", 0.3738, 0.2458, 0.6556]], "relaxed_in": "r²SCAN+rVV10", "before_relaxation": {"source": "a measured one from the Crystallography Open Database", "space_group": "P2_1/c", "cell": {"a": 8.137, "b": 6.425, "c": 12.5, "beta": 122.56}, "sites": [["Lu", "4e", 0.0615, 0.1771, 0.1659], ["P", "4e", 0.2023, 0.2266, 0.4662], ["S", "4e", 0.0854, 0.7347, 0.5893], ["S", "4e", 0.2357, 0.5432, 0.8916], ["S", "4e", 0.2548, 0.0513, 0.8706], ["S", "4e", 0.3748, 0.2454, 0.6552]]}}, "values": {"formation_energy_eV_per_atom": -1.168, "energy_above_hull_meV_per_atom": 0, "cohesive_energy_eV_per_atom": 4.58, "band_gap_eV": 2.41, "gap_is_direct": true, "least_direct_gap_eV": 2.41, "density_g_per_cm3": 4.04, "volume_Å3_per_atom": 22.9, "magnetic_order": "none", "dimensions_of_bonding": 2, "is_polar": false, "nearest_neighbours_Å": {"P–S": 2.0, "Lu–S": 2.66}, "neighbours": {"Lu": "7 S at 2.66 to 2.85 Å", "P": "4 S at 2.00 to 2.07 Å", "S1": "1 P at 2.07 Å and 2 Lu at 2.76 and 2.85 Å", "S2": "1 P at 2.06 Å and 2 Lu at 2.76 and 2.77 Å", "S3": "1 P at 2.05 Å and 2 Lu at 2.77 and 2.78 Å", "S4": "1 P at 2.00 Å and 1 Lu at 2.66 Å"}, "lowest_mixture_of_other_formulas": [{"formula": "P4S10", "space_group": "P-1", "share_of_atoms": 0.583, "formation_energy_eV_per_atom": -0.209, "structure_is_from": "the Materials Project"}, {"formula": "Lu2S3", "space_group": "Fddd", "share_of_atoms": 0.417, "formation_energy_eV_per_atom": -2.335, "structure_is_by_analogy": true}], "energy_above_that_mixture_meV_per_atom": -73}, "measured": ["Measured at an unlisted temperature: a = 8.137 Å, b = 6.425 Å, c = 12.500 Å and β = 122.56° (Cleary and Twamley, Inorganica Chimica Acta 353, 183, 2003; COD 1536073). The relaxed volume is 0.2% smaller. In the measured cell, the relaxed fractional coordinates put every atom within 0.02 Å of its measured place.", "Measured: volume 22.95 Å³/atom (diffraction)."], "notes_on_the_results": {"notes": ["Through its 7 S, Lu shares edges with 3 Lu and 3 P, and a corner with 1 P. Through its 4 S, P shares edges with 3 Lu, and a corner with 1 Lu.", "The strongest bonds, judged by their lengths, form layers, and the shortest contact between those is S–S at 3.61 Å.", "The formation energy is relative to hcp Lu (ferromagnetic in r²SCAN+rVV10, unlike the real metal; the moments lower that metal by about 25 meV per Lu atom), black P (measured enthalpies usually start from red P or else from white P, which lies higher) and orthorhombic S₈.", "Another structure of this formula, one built by analogy with a form of ScPS₄, in space group P-1, lies 3 meV per atom above the crystal, which counts as a tie, and has nearly the same volume.", "No moments survive from a start with parallel spins.", "The band gap is direct, at Γ."]}, "run_times": {"relaxation_and_ground_state": ["r²SCAN+rVV10 single point (24 atoms, 18 k-points, spin-polarised): 10 s on 16 vCPUs (AMD EPYC).", "r²SCAN+rVV10 relaxation, 2 runs (24 atoms): 17 s (72 k-points, 2 steps) and 23 s (18 k-points, 8 steps) on 16 vCPUs (AMD EPYC).", "r²SCAN+rVV10 single point with band energies, 2 runs (24 atoms, 18 k-points): 9 s (bands at 11 k-points) and 14 s (bands at 53 k-points) on 16 vCPUs (AMD EPYC).", "Together these used 19 vCPU-minutes."]}}